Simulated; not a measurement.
{"material": "amorphous SiO₂/largely crystalline HfO₂ with an oxide layer of 75% Zr and 25% Nb", "family": "dipole layers between amorphous silica and largely crystalline hafnia", "design": {"dopant": "Nb", "codopant": "Zr", "share": 75}, "added_cations_1e14_per_cm2": {"Nb": 1.81, "Zr": 5.44}, "method": "Learned potentials made this structure. NEP89 quenched the two films, and PET-MAD relaxed them, and then, with every mass set to 25 u, melted the middle of the stack at 5000 K, held it at 3200 K for 4.5 ps, cooled it to 1400 K in 9 ps and then to 100 K, and relaxed it. r²SCAN at 500 eV (PAW, Γ point, dipole correction) then relaxed it for up to 12 steps, towards 0.12 eV/Å. Atoms tagged 0 stayed where the potentials put them, and those tagged 2 moved as one body. The undoped stacks' and crystalline oxides' values were calculated beforehand in the DFT code, with the same PAW files. A threshold shift is the vacuum step of a blank, which is the same stack with a layer of HfO₂, less this stack's.", "check_against_measurements": "This method missed its check: for six elements, differences between mean shifts were 0.32 V off, where 0.25 was allowed and predicting no change gives 0.44. That supports a large change's direction, and not its size. The other quantities are unchecked. No measured shift was compared for Nb. No measured shift was compared for Zr.", "limits": "There is no silicon channel, gate metal or fixed charge, and the layer was put at the interface by hand. The potentials have no explicit long-range electrostatics. PET-MAD's energies favour large dipoles more than r²SCAN's do, so it probably exaggerates differences between layers. The slab's free faces can set its gap. The melt's height is fixed by an assumed volume for each oxide, which the added thickness mostly repeats.", "note": "This is one small glass. Its step scatters from glass to glass by 0.6 to 1.2 V, depending on the layer, so only the mean of many is a prediction. A state's shares are as the DFT code divides it among the atoms, and another division would give other shares.", "zero_of_the_shifts": "The blank only adds HfO₂ to HfO₂, which should shift nothing, yet its vacuum step lies 0.26 ± 0.05 V from that of the stack with no layer, for an unknown cause. So the zero of these shifts is unsure by about that much, and those from the blank were mostly more negative than the measured ones. This layer's mean shift is negative from the blank and positive from the stack with no layer, so the calculation doesn't show which way it moves a threshold.", "threshold_shift_of_all_cells_V": {"mean": -0.087, "standard_error": 0.065, "cells": 128, "mean_from_the_stack_with_no_layer": 0.178}, "r2SCAN": {"vacuum_step_hafnia_less_silica_eV": -0.484, "slab_gap_eV": 4.079, "highest_filled_state_shares": {"O": 0.95, "Si": 0.0, "Hf": 0.03, "Nb": 0.0, "Zr": 0.01}, "lowest_empty_state_shares": {"O": 0.34, "Si": 0.01, "Hf": 0.03, "Nb": 0.56, "Zr": 0.06}, "threshold_shift_V": -0.29, "largest_force_left_eV_per_angstrom": 0.082, "dopants": {"Nb": {"effective_coordination_number": 4.26, "oxygen_bond_angstrom": 1.901, "share_of_its_oxygens_on_Si": 0.33, "share_of_its_oxygens_on_Hf": 0.44}, "Zr": {"effective_coordination_number": 5.24, "oxygen_bond_angstrom": 2.082, "share_of_its_oxygens_on_Si": 0.36, "share_of_its_oxygens_on_Hf": 0.48}}, "Si_O_Si_bridges": 41, "oxygens_on_one_Si": 13, "O_O_bonds": 0}, "structure_from_the_learned_potentials": {"cell_angstrom": [10.5, 10.5, 29.0], "elements": "O O O O O O Si O O O O Si O Si O O O O O O Si Si O O O Si O O Si Si O O Si O O O Si Si O O O Si O Si O Si O O O O O Si Si Si O O Si Si O Si O Si O Si O O O Si O O O Si O O O Hf O O O Hf Hf Hf O O O Hf Hf O O O O O O O O O O O Hf O O Hf O Hf O Hf O O Hf Hf O O Hf O O Hf Hf Hf O O O O O Hf Hf Hf O O O O O O Hf O O O Hf Hf O O Hf Hf O O O O Nb Zr O Zr O O Zr O Zr O O O O O Zr Nb O O O O O O Zr", "tags": "1000110101101101010001000110101111010011010010111001100011011011001000101211222212112122121222211111122121122121211221122221211112122112111222121111111111111111111111111", "positions_angstrom": [[7.526, 2.24, 16.57], [0.661, 9.747, 8.165], [6.392, 0.08, 5.9], [7.056, 6.276, 7.79], [0.274, 3.127, 11.822], [6.577, 4.446, 9.632], [3.548, 4.322, 8.412], [0.461, 9.44, 16.851], [1.014, 5.761, 5.542], [1.373, 9.377, 10.53], [5.168, 7.977, 14.157], [2.032, 4.522, 5.841], [4.204, 6.693, 11.799], [6.688, 9.215, 9.992], [0.21, 8.219, 6.047], [8.991, 2.272, 9.699], [8.786, 9.761, 6.89], [3.629, 5.395, 9.589], [6.623, 9.384, 8.314], [3.448, 2.837, 9.059], [7.683, 5.137, 8.721], [7.666, 5.084, 13.476], [4.848, 4.446, 7.443], [6.923, 8.059, 5.965], [3.56, 4.6, 5.189], [10.442, 5.717, 9.391], [4.876, 4.134, 11.57], [0.083, 6.417, 7.954], [1.492, 10.451, 9.365], [8.781, 2.547, 7.914], [7.59, 7.938, 10.558], [2.395, 4.649, 11.741], [0.915, 8.011, 11.254], [9.944, 8.135, 11.953], [0.452, 0.403, 5.787], [1.853, 3.413, 13.985], [10.4, 6.648, 6.343], [6.131, 1.59, 6.468], [0.429, 4.14, 9.461], [6.177, 0.642, 14.358], [1.228, 3.154, 5.392], [0.134, 2.763, 10.268], [7.602, 1.926, 7.027], [0.953, 1.858, 6.353], [0.831, 6.683, 10.331], [5.069, 4.354, 5.836], [8.857, 5.689, 9.736], [5.337, 9.232, 10.912], [6.526, 2.178, 10.818], [2.431, 1.623, 6.963], [10.278, 2.245, 7.407], [1.207, 4.189, 12.722], [7.891, 1.339, 10.959], [3.51, 1.493, 8.155], [5.62, 2.829, 5.516], [5.017, 1.381, 7.621], [4.661, 0.644, 14.892], [6.343, 3.763, 11.09], [8.871, 6.285, 5.857], [3.772, 5.276, 11.218], [0.927, 1.416, 9.847], [7.275, 6.494, 6.198], [7.471, 4.168, 12.152], [8.296, 7.895, 12.046], [2.263, 4.556, 7.453], [8.531, 4.134, 7.783], [7.717, 10.478, 10.177], [10.399, 9.663, 6.72], [6.222, 5.468, 5.443], [3.064, 0.186, 8.964], [8.236, 6.506, 12.897], [7.186, 9.444, 6.779], [2.311, 1.131, 18.367], [4.072, 10.331, 23.798], [4.0, 9.226, 20.046], [9.55, 8.019, 19.785], [9.308, 2.684, 21.797], [7.568, 7.891, 23.753], [7.574, 10.334, 23.801], [5.819, 3.932, 23.381], [5.836, 2.97, 19.626], [7.57, 1.274, 22.276], [4.165, 5.69, 16.161], [5.918, 4.378, 18.097], [4.069, 2.638, 23.748], [9.302, 2.967, 19.606], [4.074, 6.518, 22.275], [9.321, 0.154, 21.987], [7.568, 6.827, 16.464], [4.068, 5.081, 23.806], [9.618, 8.715, 14.612], [2.314, 2.678, 21.796], [0.574, 5.078, 23.811], [9.316, 7.932, 21.795], [5.823, 0.155, 21.984], [6.13, 9.653, 18.628], [7.622, 1.567, 19.951], [1.678, 1.119, 15.8], [2.316, 2.782, 19.584], [7.547, 7.035, 20.004], [0.621, 3.99, 19.273], [5.823, 9.183, 23.373], [5.817, 2.682, 21.793], [4.024, 5.377, 18.125], [7.569, 5.083, 23.81], [7.5, 5.637, 18.337], [9.492, 6.774, 18.222], [0.564, 2.636, 23.751], [9.318, 3.933, 23.385], [5.637, 8.042, 19.688], [5.822, 5.402, 21.991], [4.093, 1.503, 20.168], [7.571, 6.521, 22.281], [4.033, 6.675, 20.069], [4.066, 2.169, 15.138], [2.324, 9.18, 23.374], [0.575, 6.515, 22.278], [7.5, 0.611, 17.898], [5.6, 6.866, 18.052], [2.33, 7.927, 21.789], [7.563, 2.64, 23.754], [4.078, 7.889, 23.746], [9.322, 5.406, 21.998], [2.343, 7.892, 19.596], [4.07, 1.269, 22.273], [0.441, 5.282, 17.557], [2.165, 7.946, 15.013], [0.73, 9.259, 19.781], [7.653, 4.185, 19.909], [0.579, 7.886, 23.745], [8.923, 9.493, 18.534], [2.322, 5.4, 21.988], [9.322, 9.185, 23.379], [6.291, 5.332, 14.251], [0.615, 6.799, 20.243], [0.572, 10.327, 23.804], [5.702, 6.665, 15.532], [4.21, 0.132, 18.568], [3.968, 3.979, 19.713], [2.319, 0.152, 21.985], [0.57, 1.268, 22.278], [2.32, 3.932, 23.381], [2.859, 9.032, 17.887], [5.823, 7.931, 21.789], [9.467, 1.601, 18.019], [7.638, 9.082, 12.888], [2.345, 2.793, 15.712], [4.198, 8.529, 12.584], [3.648, 10.23, 13.952], [9.148, 8.268, 16.533], [9.46, 1.504, 14.897], [2.733, 3.68, 17.455], [8.093, 0.045, 14.168], [0.417, 5.487, 13.205], [0.443, 0.222, 18.427], [1.955, 7.944, 12.481], [7.877, 9.93, 16.201], [0.451, 3.66, 16.263], [8.531, 1.216, 12.381], [5.662, 1.586, 18.178], [0.523, 7.277, 14.131], [9.056, 2.987, 15.87], [2.143, 6.32, 18.186], [8.985, 4.304, 17.716], [10.5, 6.552, 15.949], [4.348, 10.43, 16.37], [0.482, 1.584, 20.171], [8.608, 4.268, 14.53], [2.389, 9.584, 15.972]]}, "structure_after_r2SCAN": {"cell_angstrom": [10.5, 10.5, 29.0], "elements": "O O O O O O Si O O O O Si O Si O O O O O O Si Si O O O Si O O Si Si O O Si O O O Si Si O O O Si O Si O Si O O O O O Si Si Si O O Si Si O Si O Si O Si O O O Si O O O Si O O O Hf O O O Hf Hf Hf O O O Hf Hf O O O O O O O O O O O Hf O O Hf O Hf O Hf O O Hf Hf O O Hf O O Hf Hf Hf O O O O O Hf Hf Hf O O O O O O Hf O O O Hf Hf O O Hf Hf O O O O Nb Zr O Zr O O Zr O Zr O O O O O Zr Nb O O O O O O Zr", "tags": "1000110101101101010001000110101111010011010010111001100011011011001000101211222212112122121222211111122121122121211221122221211112122112111222121111111111111111111111111", "positions_angstrom": [[7.604, 2.284, 16.356], [0.661, 9.747, 8.165], [6.392, 0.08, 5.9], [7.056, 6.276, 7.79], [0.282, 3.147, 11.785], [6.578, 4.421, 9.609], [3.548, 4.322, 8.412], [0.568, 9.492, 16.648], [1.014, 5.761, 5.542], [1.379, 9.403, 10.51], [5.239, 8.056, 14.09], [2.032, 4.522, 5.841], [4.275, 6.671, 11.792], [6.702, 9.213, 9.973], [0.21, 8.219, 6.047], [8.986, 2.27, 9.672], [8.786, 9.761, 6.89], [3.68, 5.422, 9.555], [6.623, 9.384, 8.314], [3.448, 2.837, 9.059], [7.683, 5.137, 8.721], [7.724, 5.095, 13.406], [4.848, 4.446, 7.443], [6.923, 8.059, 5.965], [3.56, 4.6, 5.189], [10.44, 5.703, 9.376], [4.878, 4.106, 11.541], [0.083, 6.417, 7.954], [1.493, 10.467, 9.349], [8.781, 2.547, 7.914], [7.598, 7.924, 10.493], [2.398, 4.672, 11.624], [0.941, 8.005, 11.163], [9.968, 8.132, 11.838], [0.452, 0.403, 5.787], [1.92, 3.468, 13.862], [10.4, 6.648, 6.343], [6.131, 1.59, 6.468], [0.415, 4.127, 9.416], [6.252, 0.697, 14.15], [1.228, 3.154, 5.392], [0.131, 2.766, 10.245], [7.602, 1.926, 7.027], [0.953, 1.858, 6.353], [0.872, 6.666, 10.269], [5.069, 4.354, 5.836], [8.859, 5.685, 9.735], [5.346, 9.238, 10.87], [6.524, 2.153, 10.801], [2.431, 1.623, 6.963], [10.278, 2.245, 7.407], [1.229, 4.231, 12.63], [7.907, 1.341, 10.9], [3.51, 1.493, 8.155], [5.62, 2.829, 5.516], [5.017, 1.381, 7.621], [4.744, 0.721, 14.695], [6.348, 3.741, 11.07], [8.871, 6.285, 5.857], [3.809, 5.278, 11.184], [0.92, 1.426, 9.818], [7.275, 6.494, 6.198], [7.497, 4.163, 12.096], [8.329, 7.898, 11.968], [2.263, 4.556, 7.453], [8.531, 4.134, 7.783], [7.741, 10.47, 10.141], [10.399, 9.663, 6.72], [6.222, 5.468, 5.443], [3.064, 0.186, 8.964], [8.277, 6.515, 12.811], [7.186, 9.444, 6.779], [2.406, 1.176, 18.17], [4.161, 10.411, 23.566], [4.096, 9.299, 19.832], [9.651, 8.114, 19.573], [9.397, 2.765, 21.564], [7.657, 7.971, 23.52], [7.663, 10.414, 23.569], [5.908, 4.012, 23.148], [5.918, 3.054, 19.414], [7.66, 1.354, 22.044], [4.189, 5.721, 15.968], [6.008, 4.466, 17.896], [4.158, 2.718, 23.516], [9.399, 3.052, 19.394], [4.163, 6.599, 22.043], [9.41, 0.235, 21.755], [7.675, 6.892, 16.278], [4.157, 5.162, 23.574], [9.702, 8.771, 14.443], [2.403, 2.758, 21.563], [0.663, 5.158, 23.578], [9.405, 8.012, 21.563], [5.912, 0.236, 21.751], [6.232, 9.721, 18.418], [7.73, 1.638, 19.717], [1.78, 1.184, 15.638], [2.418, 2.843, 19.37], [7.625, 7.116, 19.772], [0.716, 4.065, 19.093], [5.912, 9.264, 23.141], [5.906, 2.762, 21.56], [4.098, 5.433, 17.934], [7.658, 5.163, 23.578], [7.595, 5.708, 18.131], [9.574, 6.86, 18.028], [0.653, 2.716, 23.519], [9.407, 4.013, 23.153], [5.722, 8.11, 19.456], [5.912, 5.483, 21.759], [4.186, 1.58, 19.944], [7.66, 6.602, 22.048], [4.133, 6.747, 19.832], [4.165, 2.249, 14.924], [2.414, 9.261, 23.141], [0.664, 6.596, 22.046], [7.576, 0.688, 17.705], [5.666, 6.952, 17.783], [2.419, 8.008, 21.556], [7.652, 2.72, 23.521], [4.167, 7.969, 23.514], [9.411, 5.486, 21.766], [2.435, 7.968, 19.37], [4.16, 1.35, 22.041], [0.524, 5.362, 17.394], [2.279, 8.007, 14.819], [0.835, 9.334, 19.536], [7.742, 4.263, 19.707], [0.668, 7.967, 23.513], [9.029, 9.6, 18.331], [2.411, 5.48, 21.756], [9.411, 9.265, 23.146], [6.36, 5.362, 14.184], [0.701, 6.878, 20.01], [0.661, 10.408, 23.572], [5.753, 6.72, 15.437], [4.308, 0.2, 18.36], [4.064, 4.055, 19.536], [2.408, 0.232, 21.752], [0.659, 1.348, 22.046], [2.409, 4.012, 23.149], [2.991, 9.068, 17.664], [5.912, 8.011, 21.556], [9.57, 1.711, 17.766], [7.682, 9.11, 12.778], [2.46, 2.849, 15.562], [4.217, 8.534, 12.529], [3.706, 10.296, 13.784], [9.223, 8.338, 16.36], [9.593, 1.519, 14.758], [2.864, 3.701, 17.311], [8.174, 0.093, 14.025], [0.436, 5.531, 13.086], [0.525, 0.306, 18.195], [2.004, 7.921, 12.359], [7.945, 9.976, 16.025], [0.572, 3.722, 16.135], [8.646, 1.252, 12.272], [5.749, 1.664, 17.975], [0.596, 7.325, 14.0], [9.184, 2.994, 15.734], [2.229, 6.382, 17.985], [9.074, 4.374, 17.531], [10.601, 6.613, 15.795], [4.45, 10.514, 16.173], [0.556, 1.649, 19.934], [8.717, 4.297, 14.417], [2.497, 9.645, 15.776]]}, "run_times": ["melt and quench of 2 cells with the learned potential PET-MAD, 64 runs (169 atoms): 2,537 to 5,374 s each on 4 vCPUs (AMD EPYC, Intel Xeon).", "r²SCAN relaxation, 128 runs (169 atoms): 93 to 1,081 s each on 16 vCPUs (AMD EPYC, Intel Xeon).", "HSE06 single point, 4 runs (169 atoms): 486 to 819 s each on 16 vCPUs (AMD EPYC, Intel Xeon)."]}